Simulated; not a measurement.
{"formula": "Ba3Pt8Ga", "space_group": "R3m", "property": "electric field gradients and quadrupole couplings", "method": {"name": "r²SCAN", "program": "dft", "known_error": "These runs use's own PAW data, which differ from the ground state's."}, "notes": ["The gradients are for atoms at rest. Vzz is the tensor's principal value of largest size. A coupling is the size of eQVzz/h, for the isotope's tabulated quadrupole moment Q (Stone, IAEA, INDC(NDS)-0833, 2021). A site's number counts its element's sites in the structure's order.", "Spin–orbit coupling is left out, which can move the gradients at and beside Pt. In our tests it moved some heavy elements' by next to nothing, and Bi's in Bi₂Se₃ by over half."], "caution": "Some of these results are doubtful; see the notes after them.", "structure": {"cell": {"a": 5.625, "c": 27.075}, "sites": [["Ba", "3a", 0, 0, 0], ["Ba", "3a", 0, 0, 0.13], ["Ba", "3a", 0, 0, 0.5158], ["Pt", "3a", 0, 0, 0.3152], ["Pt", "3a", 0, 0, 0.8171], ["Pt", "9b", 0.1665, 0.8335, 0.9015], ["Pt", "9b", 0.1664, 0.8336, 0.399], ["Ga", "3a", 0, 0, 0.6569]], "relaxed_in": "r²SCAN", "starting_structure": "a guess, made by putting other elements into a known structure and scaling its cell"}, "values": {"sites": {"Ba1": {"Vzz_1e21_V_per_m2": 6.58, "asymmetry": 0.0, "isotope": "137Ba", "quadrupole_coupling_size_MHz": 37.5, "highest_NQR_line_MHz": 18.8}, "Ba2": {"Vzz_1e21_V_per_m2": null}, "Ba3": {"Vzz_1e21_V_per_m2": 0.21, "asymmetry": 0.0, "isotope": "137Ba", "quadrupole_coupling_size_MHz": 1.21, "highest_NQR_line_MHz": 0.604}, "Pt1": {"Vzz_1e21_V_per_m2": -22.3, "asymmetry": 0.0, "Vzz_axis": "along c"}, "Pt2": {"Vzz_1e21_V_per_m2": -32.4, "asymmetry": 0.0, "Vzz_axis": "along c"}, "Pt3": {"Vzz_1e21_V_per_m2": -29.6, "asymmetry": 0.25, "Vzz_axis": "at 32° to its shortest bond (to Pt)"}, "Pt4": {"Vzz_1e21_V_per_m2": -27.2, "asymmetry": 0.22, "Vzz_axis": "at 71° to its shortest bond (to Ga)"}, "Ga": {"Vzz_1e21_V_per_m2": -7.34, "asymmetry": 0.0, "isotope": "69Ga", "quadrupole_coupling_size_MHz": 30.4, "highest_NQR_line_MHz": 15.2}}}, "ground_state": {"method": "r²SCAN", "program": "dft", "energy_above_hull_meV_per_atom": 95, "magnetic_order": "none"}, "notes_on_the_results": {"notes": ["In 10²¹ V/m², Vzz comes out as −0.01 (asymmetry 0.00) at Ba2. That isn't given as a value, since it changes much with the k-points.", "By Löwdin's projections in the DFT code, Pt2's d orbitals hold 9.05 electrons, and dxy + dx²−y² − (dxz + dyz)/2 − dz² is +0.15, with z along the axis of Vzz; Pt3's d orbitals hold 9.03 electrons, and dxy + dx²−y² − (dxz + dyz)/2 − dz² is +0.18, with z along the axis of Vzz; Pt4's d orbitals hold 9.04 electrons, and dxy + dx²−y² − (dxz + dyz)/2 − dz² is +0.14, with z along the axis of Vzz. These counts move charge from anions to cations, so they compare only between sites with like neighbours, and to about 0.03 electron. A positive imbalance makes Vzz more positive, but uneven p orbitals, which aren't counted, often outweigh it.", "The gradient at Pt1, Pt2, Pt3 and Pt4 is what is left of large parts that cancel.", "At Ba1, Ba3 and Ga, a coarser mesh of k-points may change the gradient by up to a quarter, or by 0.04 × 10²¹ V/m² where it is small.", "We haven't compared a gradient at Pt1, Pt2, Pt3 and Pt4 with measurement, so the known error doesn't cover it.", "The remaining notes are on the crystal's structure and ground state.", "The crystal's relaxation moved far from the starting structure."]}, "run_times": {"this_property": ["r²SCAN single point with electric field gradients (12 atoms, 864 k-points): 9.6 min on 4 vCPUs (Intel Xeon).", "r²SCAN single point with electric field gradients on a coarser k-mesh as a check (12 atoms, 392 k-points): 73 s on 4 vCPUs (Intel Xeon).", "r²SCAN single point (12 atoms, 392 k-points): 96 s on 4 vCPUs (Intel Xeon).", "Together these used 50 vCPU-minutes."]}}